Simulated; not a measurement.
{"formula": "ZnSnF4", "space_group": "P1", "property": "band gap", "method": {"name": "HSE06, without phonons or spin–orbit coupling, but for the values that name the coupling", "program": "dft"}, "notes": ["HSE06's band edges were sought on its k-mesh, at points where the ground state's bands lie at or near their edges, and where its own levels pointed to a narrower gap. So a place that symmetry doesn't fix is usually taken from those bands, and is only rough.", "The change that spin–orbit coupling makes to the gap is from HSE06 made self-consistent with it.", "Coordinates of k are in the reciprocal axes of the conventional cell."], "caution": "The crystal's structure or ground state is in some doubt; see the notes after the results.", "structure": {"cell": {"a": 4.977, "b": 5.552, "c": 7.033, "alpha": 108.06, "beta": 107.65, "gamma": 90.79}, "sites": [["Zn", "1a", 0, 0, 0], ["Zn", "1a", 0.4938, 0.5338, 0.9866], ["Sn", "1a", 0.2299, 0.5837, 0.3873], ["Sn", "1a", 0.7767, 0.1784, 0.5705], ["F", "1a", 0.0343, 0.9417, 0.7019], ["F", "1a", 0.1507, 0.4289, 0.7158], ["F", "1a", 0.261, 0.7843, 0.129], ["F", "1a", 0.3115, 0.3084, 0.1062], ["F", "1a", 0.6678, 0.7489, 0.8743], ["F", "1a", 0.7358, 0.2587, 0.8878], ["F", "1a", 0.8146, 0.6658, 0.273], ["F", "1a", 0.9926, 0.2081, 0.2996]], "relaxed_in": "r²SCAN", "starting_structure": "a calculated one from the Alexandria database"}, "values": {"band_gap_eV": 4.51, "gap_type": "indirect", "valence_top_at": "Γ", "conduction_bottom_at": "near k = (0.01, 0.07, 0.46)", "least_direct_gap_eV": 4.55, "least_direct_gap_at": "zone-boundary point k = (0, 0, 0.5)", "band_gap_with_spin_orbit_eV": 4.48, "least_direct_gap_with_spin_orbit_eV": 4.53}, "ground_state": {"method": "r²SCAN", "program": "dft", "energy_above_hull_meV_per_atom": 35, "band_gap_eV": 3.8, "band_gap_with_spin_orbit_eV": 3.78, "magnetic_order": "none"}, "notes_on_the_results": {"notes": ["The remaining notes are on the crystal's structure and ground state.", "Another structure of this formula, one from Alexandria in space group P-1, lies 16 meV per atom below the crystal."], "on_the_method": {"known_error": "In our tests on ten ionic halides to which it gave 4 to 6 eV, HSE06 was 1.1 to 2.6 eV narrower than the measured band gap."}}, "run_times": {"this_property": ["HSE06 single point with band energies, 2 runs (12 atoms, 36 k-points): 21 s (bands at 3 k-points) and 27 s (bands at 7 k-points) on 16 vCPUs (AMD EPYC).", "HSE06+SOC single point with band energies (12 atoms, 36 k-points, bands at 3 k-points): 2.2 min on 16 vCPUs (AMD EPYC).", "Together these used 48 vCPU-minutes."]}}